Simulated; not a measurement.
{"material": "Ge/Si₀.₅Ge₀.₅ on Si₀.₅Ge₀.₅(001)", "family": "junctions of silicon, germanium and tin", "design": {"substrate": "Si0.5Ge0.5", "face": "001", "first": "Ge", "second": "Si0.5Ge0.5"}, "junction": "Ge/Si₀.₅Ge₀.₅ on Si₀.₅Ge₀.₅(001)", "substrate": "Si0.5Ge0.5", "face": "001", "method": "VASP. Each layer is strained to the substrate's lattice and relaxed in r²SCAN+rVV10. Its band edges are HSE06's, plus the shift that spin–orbit coupling gives the valence edge in r²SCAN. A superlattice of the two, relaxed in r²SCAN, lines them up. An alloy's conduction edge is the centre of its lowest unfolded valley. Its valence edge comes from the centre of its cell's three top levels, split again by the standard three-band formula, with its parents' calculated splitting under this strain and the cell's own strength of spin–orbit coupling.", "check_against_measurements": {"summary": "Against 19 measured junctions on (001), the barrier for holes missed by 0.10 eV on average, which passed narrowly. Most were measured by only one laboratory each, 17 have pure silicon as one side, and only three differ in tin, by up to 10%. The four barriers for electrons all join silicon to alloys with at most 35% germanium, so those in germanium-rich or tin alloys are unchecked, as are junctions of germanium with its tin alloys, the (110) face and the gaps.", "properties": {"barrier for holes": {"bar": "met", "least_change_taken_as_resolved": "0.2 eV"}, "barrier for electrons": {"bar": "missed, with only four measured junctions against the six needed, though those were 0.05 eV off on average", "least_change_taken_as_resolved": "0.2 eV"}}}, "limits": "The atoms are at rest and the interfaces abrupt. Each layer is taken as coherent and uniform, whether or not it could be grown so. This method's gaps are mostly too small, by up to about 0.3 eV in cubic III–V compounds, 0.5 in cubic II–VI ones and 0.9 in ZnO, so it can close a narrow gap that is really open. Against the centre of the top levels in cells of 256 atoms, in r²SCAN without spin–orbit coupling, an alloy's valence edge was mostly within 0.04 eV, but up to 0.12 too low in alloys of very unlike anions, whose highest, partly localised level lay up to 0.18 above it. The small cell also mixes the valleys, so the conduction edge can lie 0.3 eV above the cell's lowest level, and is then uncertain by about 0.1.", "definition": "A barrier is the step in energy that a carrier meets in passing from the first layer into the second, as the mean of the superlattice's two interfaces. For electrons it is the second layer's conduction edge less the first's, and for holes the first layer's valence edge less the second's.", "barriers_eV": {"HSE06": {"electrons": -0.238, "holes": 0.486}, "HSE06 with spin–orbit coupling": {"electrons": -0.238, "holes": 0.525}}, "alignment_as_calculated": "of type II, with electrons in the second layer and holes in the first, whose edges lie 0.44 eV apart", "first_layer": {"material": "Ge", "cell": "four atoms", "unstrained_a_by_Vegards_law_A": 5.65, "mean_strain_in_plane_percent": -1.93, "strain_along_growth_axis_percent": 1.45, "mean_tensile_stress_in_plane_GPa": -3.0, "mean_bond_lengths_A": {"Ge–Ge": 2.427}, "band_gap_eV": {"HSE06": 0.778, "HSE06 with spin–orbit coupling": 0.681}, "HSE06_valleys_above_conduction_edge_eV": {"L": [0.0, 0.0, 0.0, 0.0], "Δ": [0.03, 0.03, 0.36], "X": [0.25, 0.25, 0.54], "Γ": [0.27]}, "r2SCAN_splitting_of_top_two_valence_bands_eV": 0.123, "structure_before_relaxing": {"cell_A": [[3.918, 0.0, 0.0], [0.0, 3.918, 0.0], [0.0, 0.0, 5.754]], "symbols": ["Ge", "Ge", "Ge", "Ge"], "positions_A": [[0.0, 0.0, 0.719], [1.959, 0.0, 2.158], [1.959, 1.959, 3.597], [0.0, 1.959, 5.035]]}, "structure_after_relaxing": {"cell_A": [[3.918, 0.0, 0.0], [0.0, 3.918, 0.0], [0.0, 0.0, 5.732]], "symbols": ["Ge", "Ge", "Ge", "Ge"], "positions_A": [[0.0, -0.0, 0.716], [1.959, 0.0, 2.149], [1.959, 1.959, 3.582], [-0.0, 1.959, 5.015]]}}, "second_layer": {"material": "Si0.5Ge0.5", "cell": "one special quasirandom structure of 32 atoms", "unstrained_a_by_Vegards_law_A": 5.541, "mean_strain_in_plane_percent": 0.0, "strain_along_growth_axis_percent": -0.26, "mean_tensile_stress_in_plane_GPa": 0.2, "mean_bond_lengths_A": {"Ge–Ge": 2.439, "Si–Ge": 2.396, "Si–Si": 2.359}, "band_gap_eV": {"HSE06": 1.027, "HSE06 with spin–orbit coupling": 0.968}, "HSE06_valleys_above_conduction_edge_eV": {"Δ": [0.06, 0.06, 0.0], "X": [0.2, 0.2, 0.13], "L": [0.46, 0.46, 0.46, 0.46], "Γ": [1.49]}, "splitting_of_top_two_valence_bands_from_its_parents_under_this_strain_eV": 0.0, "small_cells_own_highest_level_above_the_valence_edge_eV": 0.003, "structure_before_relaxing": {"cell_A": [[7.836, 0.0, 0.0], [0.0, 7.836, 0.0], [0.0, 0.0, 11.082]], "symbols": ["Ge", "Si", "Ge", "Ge", "Ge", "Ge", "Si", "Ge", "Si", "Si", "Si", "Ge", "Si", "Ge", "Ge", "Ge", "Ge", "Si", "Si", "Si", "Ge", "Ge", "Ge", "Si", "Si", "Si", "Ge", "Si", "Si", "Ge", "Si", "Si"], "positions_A": [[0.0, 0.0, 0.693], [1.959, 0.0, 2.078], [1.959, 1.959, 3.463], [0.0, 1.959, 4.848], [0.0, 0.0, 6.234], [1.959, 0.0, 7.619], [1.959, 1.959, 9.004], [0.0, 1.959, 10.389], [0.0, 3.918, 0.693], [1.959, 3.918, 2.078], [1.959, 5.877, 3.463], [0.0, 5.877, 4.848], [0.0, 3.918, 6.234], [1.959, 3.918, 7.619], [1.959, 5.877, 9.004], [0.0, 5.877, 10.389], [3.918, 0.0, 0.693], [5.877, 0.0, 2.078], [5.877, 1.959, 3.463], [3.918, 1.959, 4.848], [3.918, 0.0, 6.234], [5.877, 0.0, 7.619], [5.877, 1.959, 9.004], [3.918, 1.959, 10.389], [3.918, 3.918, 0.693], [5.877, 3.918, 2.078], [5.877, 5.877, 3.463], [3.918, 5.877, 4.848], [3.918, 3.918, 6.234], [5.877, 3.918, 7.619], [5.877, 5.877, 9.004], [3.918, 5.877, 10.389]]}, "structure_after_relaxing": {"cell_A": [[7.836, 0.0, 0.0], [0.0, 7.836, 0.0], [0.0, 0.0, 11.053]], "symbols": ["Ge", "Si", "Ge", "Ge", "Ge", "Ge", "Si", "Ge", "Si", "Si", "Si", "Ge", "Si", "Ge", "Ge", "Ge", "Ge", "Si", "Si", "Si", "Ge", "Ge", "Ge", "Si", "Si", "Si", "Ge", "Si", "Si", "Ge", "Si", "Si"], "positions_A": [[0.0, -0.0, 0.748], [1.976, -0.028, 2.099], [1.989, 1.974, 3.428], [-0.031, 1.99, 4.814], [-0.0, 0.0, 6.221], [1.977, 0.031, 7.628], [1.989, 1.977, 9.006], [0.031, 1.989, 10.385], [0.0, 3.918, 0.743], [1.973, 3.946, 2.046], [1.99, 5.862, 3.428], [0.031, 5.846, 4.814], [-0.0, 3.918, 6.218], [1.974, 3.888, 7.569], [1.989, 5.86, 9.006], [-0.031, 5.847, 10.385], [3.918, 0.0, 0.689], [5.86, 0.028, 2.099], [5.847, 1.974, 3.428], [3.946, 1.989, 4.813], [3.918, -0.0, 6.162], [5.859, -0.031, 7.628], [5.848, 1.976, 9.006], [3.89, 1.989, 10.383], [3.918, 3.918, 0.689], [5.863, 3.89, 2.046], [5.847, 5.862, 3.428], [3.89, 5.847, 4.813], [3.918, 3.918, 6.164], [5.862, 3.948, 7.569], [5.847, 5.859, 9.006], [3.946, 5.847, 10.383]]}}, "superlattice_before_relaxing": {"cell_A": [[7.836, 0.0, 0.0], [0.0, 7.836, 0.0], [0.0, 0.0, 33.775]], "symbols": ["Ge", "Ge", "Ge", "Ge", "Ge", "Ge", "Ge", "Ge", "Ge", "Ge", "Ge", "Ge", "Ge", "Ge", "Ge", "Ge", "Ge", "Ge", "Ge", "Ge", "Ge", "Ge", "Ge", "Ge", "Ge", "Ge", "Ge", "Ge", "Ge", "Ge", "Ge", "Ge", "Ge", "Ge", "Ge", "Ge", "Ge", "Ge", "Ge", "Ge", "Ge", "Ge", "Ge", "Ge", "Ge", "Ge", "Ge", "Ge", "Ge", "Si", "Ge", "Ge", "Ge", "Ge", "Si", "Ge", "Si", "Si", "Si", "Ge", "Si", "Ge", "Ge", "Ge", "Ge", "Si", "Si", "Si", "Ge", "Ge", "Ge", "Si", "Si", "Si", "Ge", "Si", "Si", "Ge", "Si", "Si", "Ge", "Si", "Ge", "Ge", "Si", "Si", "Si", "Ge", "Ge", "Si", "Si", "Si", "Si", "Si", "Ge", "Si"], "positions_A": [[0.0, 0.0, 0.716], [1.959, 0.0, 2.149], [1.959, 1.959, 3.582], [0.0, 1.959, 5.015], [0.0, 0.0, 6.448], [1.959, 0.0, 7.881], [1.959, 1.959, 9.314], [0.0, 1.959, 10.747], [0.0, 0.0, 12.18], [1.959, 0.0, 13.613], [1.959, 1.959, 15.046], [0.0, 1.959, 16.479], [0.0, 3.918, 0.716], [1.959, 3.918, 2.149], [1.959, 5.877, 3.582], [0.0, 5.877, 5.015], [0.0, 3.918, 6.448], [1.959, 3.918, 7.881], [1.959, 5.877, 9.314], [0.0, 5.877, 10.747], [0.0, 3.918, 12.18], [1.959, 3.918, 13.613], [1.959, 5.877, 15.046], [0.0, 5.877, 16.479], [3.918, 0.0, 0.716], [5.877, 0.0, 2.149], [5.877, 1.959, 3.582], [3.918, 1.959, 5.015], [3.918, 0.0, 6.448], [5.877, 0.0, 7.881], [5.877, 1.959, 9.314], [3.918, 1.959, 10.747], [3.918, 0.0, 12.18], [5.877, 0.0, 13.613], [5.877, 1.959, 15.046], [3.918, 1.959, 16.479], [3.918, 3.918, 0.716], [5.877, 3.918, 2.149], [5.877, 5.877, 3.582], [3.918, 5.877, 5.015], [3.918, 3.918, 6.448], [5.877, 3.918, 7.881], [5.877, 5.877, 9.314], [3.918, 5.877, 10.747], [3.918, 3.918, 12.18], [5.877, 3.918, 13.613], [5.877, 5.877, 15.046], [3.918, 5.877, 16.479], [0.0, 7.836, 17.944], [1.976, 7.808, 19.295], [1.989, 1.974, 20.624], [7.806, 1.99, 22.01], [7.836, 0.0, 23.417], [1.977, 0.031, 24.824], [1.989, 1.977, 26.202], [0.031, 1.989, 27.581], [0.0, 3.918, 17.939], [1.973, 3.946, 19.242], [1.99, 5.862, 20.624], [0.031, 5.846, 22.01], [0.0, 3.918, 23.414], [1.974, 3.888, 24.765], [1.989, 5.86, 26.202], [7.805, 5.847, 27.581], [3.918, 0.0, 17.885], [5.86, 0.028, 19.295], [5.847, 1.974, 20.624], [3.946, 1.989, 22.009], [3.918, 0.0, 23.358], [5.859, 7.806, 24.824], [5.848, 1.976, 26.202], [3.89, 1.989, 27.579], [3.918, 3.918, 17.885], [5.863, 3.89, 19.242], [5.847, 5.862, 20.624], [3.89, 5.847, 22.009], [3.918, 3.918, 23.36], [5.862, 3.948, 24.765], [5.847, 5.859, 26.202], [3.946, 5.847, 27.579], [0.0, 7.836, 28.997], [1.976, 7.808, 30.348], [1.989, 1.974, 31.676], [7.806, 1.99, 33.063], [0.0, 3.918, 28.991], [1.973, 3.946, 30.295], [1.99, 5.862, 31.677], [0.031, 5.846, 33.063], [3.918, 0.0, 28.938], [5.86, 0.028, 30.348], [5.847, 1.974, 31.677], [3.946, 1.989, 33.062], [3.918, 3.918, 28.938], [5.863, 3.89, 30.295], [5.847, 5.862, 31.676], [3.89, 5.847, 33.062]]}, "superlattice_after_relaxing": {"cell_A": [[7.836, 0.0, 0.0], [0.0, 7.836, 0.0], [0.0, 0.0, 33.775]], "symbols": ["Ge", "Ge", "Ge", "Ge", "Ge", "Ge", "Ge", "Ge", "Ge", "Ge", "Ge", "Ge", "Ge", "Ge", "Ge", "Ge", "Ge", "Ge", "Ge", "Ge", "Ge", "Ge", "Ge", "Ge", "Ge", "Ge", "Ge", "Ge", "Ge", "Ge", "Ge", "Ge", "Ge", "Ge", "Ge", "Ge", "Ge", "Ge", "Ge", "Ge", "Ge", "Ge", "Ge", "Ge", "Ge", "Ge", "Ge", "Ge", "Ge", "Si", "Ge", "Ge", "Ge", "Ge", "Si", "Ge", "Si", "Si", "Si", "Ge", "Si", "Ge", "Ge", "Ge", "Ge", "Si", "Si", "Si", "Ge", "Ge", "Ge", "Si", "Si", "Si", "Ge", "Si", "Si", "Ge", "Si", "Si", "Ge", "Si", "Ge", "Ge", "Si", "Si", "Si", "Ge", "Ge", "Si", "Si", "Si", "Si", "Si", "Ge", "Si"], "positions_A": [[0.0, 0.0, 0.712], [1.969, 0.006, 2.131], [1.965, 1.957, 3.576], [-0.003, 1.958, 5.001], [-0.0, 0.0, 6.44], [1.958, 0.001, 7.879], [1.958, 1.958, 9.317], [0.0, 1.957, 10.753], [-0.0, 0.0, 12.193], [1.957, -0.003, 13.634], [1.956, 1.966, 15.056], [0.006, 1.984, 16.506], [0.0, 3.918, 0.723], [1.969, 3.912, 2.139], [1.965, 5.879, 3.565], [0.003, 5.878, 5.001], [-0.0, 3.918, 6.44], [1.958, 3.918, 7.881], [1.958, 5.879, 9.317], [-0.0, 5.879, 10.753], [-0.0, 3.918, 12.183], [1.957, 3.92, 13.618], [1.956, 5.87, 15.067], [-0.006, 5.852, 16.506], [3.918, 0.0, 0.669], [5.867, -0.006, 2.131], [5.871, 1.957, 3.565], [3.921, 1.958, 5.013], [3.918, 0.0, 6.447], [5.878, -0.001, 7.879], [5.878, 1.957, 9.317], [3.918, 1.957, 10.753], [3.918, 0.0, 12.196], [5.879, 0.003, 13.634], [5.88, 1.966, 15.067], [3.912, 1.984, 16.493], [3.918, 3.918, 0.681], [5.867, 3.924, 2.139], [5.871, 5.879, 3.576], [3.915, 5.878, 5.013], [3.918, 3.918, 6.447], [5.878, 3.919, 7.881], [5.878, 5.879, 9.317], [3.919, 5.879, 10.753], [3.918, 3.918, 12.186], [5.879, 3.916, 13.618], [5.88, 5.87, 15.056], [3.924, 5.852, 16.493], [-0.0, 7.836, 17.928], [1.967, 7.814, 19.294], [1.984, 1.976, 20.624], [7.803, 1.991, 22.011], [7.836, -0.0, 23.417], [1.978, 0.031, 24.825], [1.99, 1.978, 26.204], [0.032, 1.992, 27.585], [-0.0, 3.918, 17.911], [1.966, 3.94, 19.232], [1.985, 5.86, 20.614], [0.034, 5.845, 22.011], [0.0, 3.918, 23.414], [1.975, 3.887, 24.763], [1.989, 5.859, 26.204], [7.804, 5.844, 27.585], [3.918, -0.0, 17.909], [5.869, 0.022, 19.294], [5.852, 1.976, 20.614], [3.948, 1.99, 21.999], [3.918, -0.0, 23.352], [5.858, 7.805, 24.825], [5.847, 1.978, 26.204], [3.89, 1.992, 27.582], [3.918, 3.918, 17.894], [5.87, 3.896, 19.232], [5.852, 5.861, 20.624], [3.888, 5.846, 21.999], [3.918, 3.918, 23.354], [5.861, 3.95, 24.763], [5.846, 5.858, 26.204], [3.946, 5.844, 27.582], [0.0, 7.836, 28.997], [1.979, 7.806, 30.343], [1.993, 1.966, 31.675], [7.811, 1.964, 33.058], [0.0, 3.918, 29.002], [1.976, 3.948, 30.306], [1.993, 5.87, 31.685], [0.025, 5.872, 33.058], [3.918, 0.0, 28.934], [5.858, 0.03, 30.343], [5.843, 1.967, 31.685], [3.94, 1.965, 33.07], [3.918, 3.918, 28.946], [5.86, 3.888, 30.306], [5.843, 5.87, 31.675], [3.896, 5.871, 33.07]]}, "run_times": ["r²SCAN+rVV10 relaxation of a strained layer in VASP, 2 runs (4 to 32 atoms): 169 to 937 s each on 16 vCPUs (AMD EPYC, Intel Xeon).", "r²SCAN and HSE06 levels of a strained layer in VASP, 2 runs (4 to 32 atoms): 235 to 923 s each on 16 vCPUs (AMD EPYC).", "r²SCAN levels of a strained layer, without and with spin–orbit coupling, in VASP, 2 runs (4 to 32 atoms): 37 to 814 s each on 16 vCPUs (AMD EPYC).", "r²SCAN relaxation of the superlattice in VASP (96 atoms): 604 s on 60 vCPUs (AMD EPYC)."]}